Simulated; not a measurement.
{"formula": "Ho2Ni3Si5", "space_group": "Ibam", "property": "relaxed structure and formation energy", "method": {"name": "r²SCAN", "program": "our DFT code", "known_error": "On compounds of trivalent lanthanides with 4f in the core in our tests, it missed measured volumes by 1.5% and five formation enthalpies by 0.1 eV per atom on average. Its competing phases and elements may have used one too. Put on one zero, their energies agreed within 0.13 meV per atom in nine of ten, but about one magnetic run in fifty ended in another state."}, "notes": ["A learned potential took the relaxation's first steps, and DFT finished it. No distortion of lower symmetry was looked for, except any that an order of spins or orbitals brings, so the crystal may be unstable against one.", "The hull is built from a list of measured and predicted phases of these elements, in the same method. Most of those were relaxed by a learned potential and then loosely by DFT, which in a few left the potential's cell as it was.", "The states at the Fermi level are averaged over about 0.1 eV.", "A label such as Ni1 counts that element's sites, in the structure's order.", "The formation energy is relative to hcp Ho (taken without spin, though weak 5d moments would lower it by about 20 meV per atom), ferromagnetic fcc Ni and diamond Si.", "Our list of phases has no other structure of this formula, so none was compared.", "Ho is calculated as trivalent, with its 4f electrons held in the core, so their moment and levels are left out. Its PAW file is pslibrary's, regenerated with an added f projector that was set by agreement with VASP.", "Holding 4f in the core leaves false steps in formation energy from one lanthanide to the next. The energy above the hull mostly cancels these steps. A frozen 4f shell overstates the lanthanides' contraction. In our r²SCAN tests against measured cells, insulators' volumes were typically 2% too large with Pr or Nd and 1 to 2% too small with Dy to Tm, against 0.5% too large with Y, La or Lu."], "values": {"formation_energy_eV_per_atom": -0.819, "energy_above_hull_meV_per_atom": 0, "band_gap_eV": 0.0, "states_at_fermi_level_per_eV_per_atom": 0.24, "unenhanced_sommerfeld_coefficient_mJ_per_K2_per_mol_of_atoms": 0.57, "density_g_per_cm3": 7.31, "volume_Å3_per_atom": 14.69, "magnetic_order_without_4f_moments": "none", "dimensions_of_bonding": 3, "is_polar": false, "nearest_neighbours_Å": {"Ni–Si": 2.26, "Ho–Si": 2.84}, "neighbours": {"Ho": "10 Si at 2.84 to 3.09 Å and 6 Ni at 2.96 to 3.22 Å", "Ni1": "6 Si (4 at 2.33 and 2 at 2.59 Å), 2 Ni at 2.80 Å and 4 Ho at 3.22 Å", "Ni2": "5 Si (1 at 2.26, 2 at 2.28 and 2 at 2.30 Å) and 4 Ho (1 at 2.96, 2 at 3.04 and 1 at 3.14 Å)", "Si1": "4 Ni at 2.30 Å, 4 Si (2 at 2.80 and 2 at 2.92 Å) and 4 Ho at 3.02 Å", "Si2": "3 Ni (2 at 2.28 and 1 at 2.59 Å), 2 Si at 2.45 Å and 4 Ho (2 at 3.03 and 2 at 3.09 Å) [3 more Si at 2.80 to 2.92 Å]", "Si3": "3 Ni (1 at 2.26 and 2 at 2.33 Å), 2 Si at 2.45 Å and 4 Ho (1 at 2.84, 1 at 2.99 and 2 at 3.01 Å)"}, "shortest_distances_of_other_pairs_Å": {"Ho–Ho": 3.84}, "lowest_mixture_of_other_formulas": [{"formula": "HoNiSi2", "space_group": "Cmcm", "share_of_atoms": 0.6, "formation_energy_eV_per_atom": -0.88, "structure_is_from": "the Materials Project"}, {"formula": "HoNi2Si2", "space_group": "I4/mmm", "share_of_atoms": 0.25, "formation_energy_eV_per_atom": -0.884, "structure_is_from": "the Materials Project"}, {"formula": "NiSi2", "space_group": "Fm-3m", "share_of_atoms": 0.15, "formation_energy_eV_per_atom": -0.351, "structure_is_from": "the Materials Project"}], "energy_above_that_mixture_meV_per_atom": -17}, "structure": {"cell": {"a": 9.522, "b": 11.009, "c": 5.605}, "sites": [["Ho", "8j", 0.2363, 0.369, 0], ["Ni", "4a", 0, 0, 0.25], ["Ni", "8j", 0.1136, 0.6339, 0], ["Si", "4b", 0.5, 0, 0.25], ["Si", "8g", 0, 0.235, 0.25], ["Si", "8j", 0.1514, 0.1076, 0]], "relaxed_in": "r²SCAN", "before_relaxation": {"source": "a calculated one from the Materials Project", "space_group": "Ibam", "cell": {"a": 9.571, "b": 11.097, "c": 5.634}, "sites": [["Ho", "8j", 0.2363, 0.3686, 0], ["Ni", "4a", 0, 0, 0.25], ["Ni", "8j", 0.1124, 0.6346, 0], ["Si", "4b", 0.5, 0, 0.25], ["Si", "8g", 0, 0.233, 0.25], ["Si", "8j", 0.1531, 0.1072, 0]]}}, "measured": ["The measured magnetic order of its Ho atoms is antiferromagnetic, down to 5 K, by magnetic susceptibility (Masumdar et al., IEEE Transactions on Magnetics, 1994). The calculation holds the 4f electrons of Ho in the core, and so leaves out their moments.", "The measured Néel temperature of its Ho atoms is about 6 K, by magnetic susceptibility (Masumdar et al., IEEE Transactions on Magnetics, 1994). The calculation holds the 4f electrons of Ho in the core, and so leaves out their moments.", "A real order can be non-collinear, or repeat over a longer distance than any of the few arrangements that are calculated."], "notes_on_the_results": {"notes": ["The relaxed crystal is itself among the listed phases, one from the Materials Project, and the Materials Project or the COD lists a sample in its space group.", "No lower state came from starting with parallel spins.", "Its electrons could fill whole bands, but these overlap the next by at least 0.83 eV."]}, "run_times": {"relaxation_and_ground_state": ["The learned potential PET-OMat, first guess at the structure, which DFT may not use (20 atoms): 13 s on 4 vCPUs (AMD EPYC).", "Our DFT code, r²SCAN single point, 2 runs (20 atoms): 19 s (144 k-points, light settings) and 23 s (32 k-points, spin-polarised) on 4 vCPUs (AMD EPYC).", "Our DFT code, r²SCAN single point, 3 runs (20 atoms): from 15 s (144 k-points, spin-polarised, light settings) to 18 s (360 k-points) on 16 vCPUs (AMD EPYC), summing to 48 s.", "Our DFT code, r²SCAN relaxation (20 atoms, 144 k-points, 5 steps): 24 s on 16 vCPUs (AMD EPYC).", "Our DFT code, r²SCAN single point with band energies, 4 runs (20 atoms, 144 k-points): from 12 s (bands at 26 k-points) to 52 s (bands at 427 k-points) on 16 vCPUs (AMD EPYC), summing to 99 s.", "Together these used 49 vCPU-minutes."]}}